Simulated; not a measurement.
{"formula": "Sc2Pt9Au", "space_group": "P4/mmm", "property": "optical response and colour of a metal", "method": {"name": "r²SCAN", "program": "dft", "known_error": "In our tests on 21 metals, its reflectance near 633 nm missed the measured one by 4 percentage points in the median, but by 19 to 28 in copper, TiN and AuAl₂, and in an earlier test by 38 in VN."}, "notes": ["The spectrum is that of independent particles, without local fields or spin–orbit coupling. The free electrons' damping isn't calculated, but taken as 0.1 eV. The transitions between bands are smeared by 0.1 eV, and their lifetimes, which would smooth peaks and dips, are left out.", "A reflectance is a flat surface's at normal incidence, and the colour is that of its mirror reflection in daylight. They and ε are means over polarisations. The film is free-standing and has that mean ε, and the sunlight is AM1.5G. The sphere is far smaller than the wavelength, and a value for a range is a mean over photon energy. The dip is the lowest clear local minimum from 390 to 750 nm, and its place is only rough.", "The lowest plasmon is taken as the first energy at which ε₁ rises through zero with an ε₂ under 2, or under 5 if that zero is sharp."], "structure": {"cell": {"a": 3.964, "c": 12.048}, "sites": [["Sc", "2g", 0, 0, 0.3323], ["Pt", "1c", 0.5, 0.5, 0], ["Pt", "2e", 0, 0.5, 0.5], ["Pt", "2h", 0.5, 0.5, 0.3359], ["Pt", "4i", 0, 0.5, 0.1713], ["Au", "1a", 0, 0, 0]], "relaxed_in": "r²SCAN", "starting_structure": "a calculated one from the Alexandria database"}, "values": {"unscreened_plasma_energy_of_free_electrons_eV": 4.73, "least_unscreened_plasma_energy_over_polarisations_eV": 3.51, "polarisation_of_plasmon_and_onset": "across c", "lowest_plasmon_eV": null, "interband_onset_eV": null, "reflectance_percent": {"450 nm": 63, "550 nm": 63, "633 nm": 58, "650 nm": 56}, "permittivity_at_633_nm": {"ε1": 7.2, "ε2": 31}, "dip_in_reflectance": {"wavelength_nm": 700, "reflectance_percent": 53}, "interband_ε2": {"0.5 eV": 79, "0.75 eV": 61, "1 eV": 46, "1.25 eV": 27, "1.5 eV": 24, "2 eV": 32, "3 eV": 15, "5 eV": 8.4}, "colour_CIELAB": {"L*": 83, "a*": -5, "b*": 0, "C*": 5}, "sunlight_absorbed_by_an_opaque_piece_percent": 35, "daylight_through_a_10_nm_film_percent": 12, "width_of_hyperbolic_range_eV": 0.0, "absorption_of_a_small_sphere_in_water_um2_per_um3": {"400 to 700 nm": 12, "700 to 1350 nm": 4.8}, "mean_interband_ε2_from_800_to_2500_nm": 45}, "ground_state": {"method": "r²SCAN", "program": "dft", "energy_above_hull_meV_per_atom": 20, "magnetic_order": "none"}, "notes_on_the_results": {"notes": ["The free electrons' plasma energy is 4.73 eV (5.2 across c and 3.5 along c). The plasmon is given for light polarised across c, where the crystal conducts best. That polarisation's ε₁ first rises through zero at 1.72 eV, but with an ε₂ of 21 that is too damped to count as a plasmon. That polarisation has no plasmon up to 24 eV.", "Up to 8 eV, the mean ε₂ of the transitions between bands has a local peak of 34 at 2.2 eV. For light polarised across c, the ε₂ of the transitions between bands is already over 1 at 0.3 eV, the lowest energy that is looked at, so no onset is given.", "Between 0.5 and 5 eV, a small sphere of it in water absorbs with its most prominent peak at 1.68 eV, where its cross-section for each volume is 7.8 μm² per μm³ and ε is −1.4 + 20i for the polarisation that absorbs most. By 5 eV that cross-section has risen further, to 62. The sphere's plasmon needs ε₁ near −3.5 and a small ε₂.", "From 1.45 eV to 1.71 eV, ε₁ is negative for one polarisation and positive for another, and that is the widest of several such stretches. But to count as hyperbolic it has to be larger in size than ε₂ in both, and no such range is 0.05 eV wide. Within that stretch it comes nearest at 1.61 eV, where ε is −4.3 + 21i across c and 5.2 + 26i along c."]}, "run_times": {"this_property": ["r²SCAN single point with independent-particle optics (12 atoms, 324 k-points, 162-point k-mesh for the optics, 217 bands, k·p interpolation between the k-points): 7.6 min on 4 vCPUs (Intel Xeon)."]}}